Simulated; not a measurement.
{"material": "amorphous Al₇₈Si₂₂ oxide", "nominal_atomic_percent": {"Al": 29.89, "O": 61.69, "Si": 8.43}, "how_its_cells_were_made": "The learned potential PET-MAD-S 1.6 cooled 6 melts of about 100 atoms (starting temperature 3600 to 4400 K) at 79 to 97 K/ps, with its pressure corrected to DFT's, to 45% of their starting temperature, and then to 300 K in a few ps. VASP, in r²SCAN+rVV10 without spin, then relaxed each glass's atoms and volume at 0 K. Springs kept the hot anions from pairing. So fast a quench leaves more disorder than a real glass has, and the composition may really crystallise or unmix.", "cells": 6, "density": {"method": "The volume that VASP's r²SCAN+rVV10 gave after the learned potential's quench.", "known_error": "It was 4% from the measured density (root mean square) in 45 oxide glasses and dense films.", "g_per_cm3": 3.03}, "thermal_conductivity": {"method": "Calculated by the harmonic theory of Allen and Feldman, in r²SCAN+rVV10 without spin, by our plane-wave PAW DFT code. That relaxed each cell's atoms again at its volume, to 0.003 eV/Å, and found its force constants by perturbation theory, at 500 eV and Γ. They were interpolated to 4×4×4 wavevectors, with the long-ranged forces of the Born charges. A mode's diffusivity sums its couplings to the others by the heat flux, and we gave that sum's delta function a Gaussian's standard deviation of 1.5 to 1.6 meV, which is four spacings of the lower half of the modes. The modes have Bose–Einstein statistics, and the structure is frozen at every temperature. Anharmonicity, the long free paths of sound waves, any electrons' heat and a film's interfaces are left out.", "known_error": "It usually reads low, and it failed its check on films. For about 55 bulk oxide glasses at room temperature, it gave a median 0.8 of the measured value, and 0.65 to 1.1 for eight in ten. About a quarter of those were measured as diffusivities, which we multiplied by our own heat capacities. For 19 oxide and nitride films the median was 0.8 too, but that range was 0.5 to 1.6, and it predicted the changes between one laboratory's films no better than assuming none. In–Zn and In–Ga–Zn oxides read 0.45 to 0.75, and no oxide of Hf or Zr could be checked. Other temperatures are nearly unchecked, and the cold values can be much lower still, as Si₃N₄'s was at 100 K.", "numerical_tests": "In tests on three to fourteen oxide cells each, other k-points, a higher cutoff or HSE06 moved the value at 300 K by under 2%. Twice the atoms moved Al₂O₃'s by 2%, and SiO₂'s by −1 ± 8%. VASP's force constants, with our own sum, agreed within 3% in two cells.", "at_300_k_w_per_m_k": 1.36, "its_standard_error_over_the_cells": 0.03, "by_cell_at_300_k_w_per_m_k": {"1": 1.42, "2": 1.23, "3": 1.36, "4": 1.39, "5": 1.37, "6": 1.4}, "thermal_diffusivity_at_300_k_mm2_per_s": 0.582, "by_temperature_w_per_m_k": {"100 K": 0.53, "150 K": 0.832, "200 K": 1.06, "250 K": 1.24, "300 K": 1.36, "400 K": 1.53, "500 K": 1.62, "600 K": 1.68}}, "minimum_thermal_conductivity": {"method": "Cahill and Pohl's formula, for comparison, with the speeds of sound from Voigt's averages of VASP's r²SCAN+rVV10 elastic constants. For those a learned potential proposed how the ions follow a strain.", "known_error": "For about 75 oxides and nitrides, the value at 300 K was a median 1.0 times the measured one, and 0.7 to 1.6 for eight in ten. Such cells' Young's moduli average about a fifth under the measured ones, so the speeds are probably a tenth low.", "longitudinal_and_transverse_speeds_km_per_s": [7.51, 4.08], "at_300_k_w_per_m_k": 1.4, "at_high_temperature_w_per_m_k": 1.7}, "thermodynamics": {"method": "Our harmonic sums over the same r²SCAN+rVV10 modes of our DFT code, at constant volume.", "known_error": "They weren't checked against measurements. They leave out anharmonicity, expansion, the glass transition and the configurational entropy.", "heat_capacity_j_per_g_k": {"100 K": 0.226, "150 K": 0.396, "200 K": 0.547, "250 K": 0.672, "300 K": 0.773, "400 K": 0.915, "500 K": 1.01, "600 K": 1.06}, "vibrational_entropy_at_300_k_j_per_k_and_mole_of_atoms": 13.1, "zero_point_energy_mev_per_atom": 94.6}, "vibrations": {"method": "Our sums over the same harmonic r²SCAN+rVV10 modes and Allen–Feldman diffusivities of our DFT code, with the cells pooled. A participation ratio is 1 where all atoms share a mode's energy equally.", "known_error": "They weren't checked against measurements. In four cells of various glasses, VASP's wavenumbers agreed within about 5 cm⁻¹ (root mean square). So small a cell describes the lowest band poorly, and overstates a localised mode's participation ratio.", "columns": ["per cent of the modes", "their mean diffusivity in mm²/s", "per cent of the conductivity at 300 K", "their mean participation ratio at Γ", "per cent of the infrared intensity at Γ, by the Born charges of every cell"], "by_wavenumber_per_cm": {"0 to 100": [2.7, 1.276, 9.3, 0.36, 0.5], "100 to 200": [10.3, 0.779, 20.9, 0.49, 1.4], "200 to 300": [14.1, 0.661, 22.5, 0.49, 3.8], "300 to 400": [14.4, 0.604, 18.9, 0.49, 8.1], "400 to 500": [12.1, 0.513, 11.7, 0.48, 11.0], "500 to 600": [10.8, 0.44, 7.6, 0.43, 14.0], "600 to 700": [10.4, 0.339, 4.6, 0.37, 15.4], "700 to 800": [8.3, 0.265, 2.3, 0.28, 15.1], "800 to 900": [6.3, 0.239, 1.2, 0.19, 11.6], "900 to 1000": [5.1, 0.195, 0.6, 0.13, 7.7], "1000 to 1100": [3.4, 0.146, 0.2, 0.08, 5.9], "1100 to 1200": [2.0, 0.128, 0.1, 0.05, 5.0], "1200 to 1300": [0.2, 0.05, 0.0, 0.02, 0.4]}}, "dielectric_response": {"method": "Perturbation theory in r²SCAN+rVV10 by our DFT code, on a shifted 2×2×2 mesh, with the ions' part from the harmonic modes at Γ. One soft mode can dominate that part in a cell, so these are medians over every cell.", "known_error": "These weren't themselves checked against measurements. In 356 oxide cells both constants were a median 2% above those of a method in VASP, whose static constant erred by about 25% against measured oxides. That one was 1.6 to 1.8 times too high for five of nine films with much La or Zr, and only 0.4 to 0.6 of the four highest measured constants, those of Nb₂O₅, SrTa₂O₆, LaLuO₃ and a bismuth borate.", "electronic_dielectric_constant": 2.71, "static_dielectric_constant": 8.48, "mean_born_charges_e": {"Al": 2.8, "O": -1.79, "Si": 3.15}}, "run_times": ["r²SCAN+rVV10 relaxation, perturbation theory with a field and Allen–Feldman sums in our DFT code, 6 runs (99 to 102 atoms): 322 to 426 s each on 16 vCPUs (AMD EPYC)."]}